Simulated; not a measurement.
{"formula": "Rb5AuO2", "space_group": "Cmcm", "property": "relaxed structure and formation energy", "method": {"name": "r²SCAN+rVV10", "program": "our DFT code"}, "notes": ["The values with spin–orbit coupling rest on a further run, with no atom moved. All the others leave it out. In our tests on six compounds, our DFT code and VASP differed by 0.01 eV per atom on average in the coupling's effect on the formation energy.", "The hull is built from a list of measured and predicted phases of these elements, in the same method. Most of those were relaxed by a learned potential and then loosely by DFT, which in a few left the potential's cell as it was.", "In our tests the cohesive energies of 22 transition metals missed by 0.4 eV per atom on average, and a compound carries its elements' errors in proportion.", "A label such as Rb1 counts that element's sites, in the structure's order.", "The formation energy is relative to bcc Rb, fcc Au and O₂ molecules.", "Our list of phases has no other structure of this formula, so none was compared."], "caution": "Some of these results are doubtful; see the notes after them.", "values": {"formation_energy_eV_per_atom": -0.851, "energy_above_hull_meV_per_atom": 56, "cohesive_energy_eV_per_atom": 2.56, "band_gap_eV": 0.83, "gap_is_direct": true, "least_direct_gap_eV": 0.83, "density_g_per_cm3": 4.4, "volume_Å3_per_atom": 30.96, "magnetic_order": "none", "formation_energy_with_spin_orbit_eV_per_atom": -0.835, "band_gap_with_spin_orbit_eV": 0.79, "least_direct_gap_with_spin_orbit_eV": 0.79, "dimensions_of_bonding": 3, "is_polar": false, "nearest_neighbours_Å": {"Rb–O": 2.61, "Rb–Au": 3.45}, "neighbours": {"Rb1": "2 O at 2.76 Å (151° apart), 3 Au (1 at 3.60 and 2 at 3.88 Å) and 2 Rb at 3.70 Å", "Rb2": "2 O at 2.61 and 2.68 Å (98° apart) and 2 Au at 3.45 Å", "Rb3": "3 O (1 at 2.71 and 2 at 2.88 Å), 11 Rb at 3.70 to 4.25 Å and 2 Au at 3.77 and 4.30 Å", "Au": "11 Rb at 3.45 to 4.30 Å", "O": "6 Rb at 2.61 to 2.88 Å [ORb₆ octahedron, uneven bonds, angles 82 to 101°]"}, "shortest_distances_of_other_pairs_Å": {"Rb–Rb": 3.49}, "lowest_mixture_of_other_formulas": [{"formula": "Rb2O", "space_group": "Fm-3m", "share_of_atoms": 0.75, "formation_energy_eV_per_atom": -1.123, "structure_is_from": "the Materials Project"}, {"formula": "RbAu", "space_group": "Cmcm", "share_of_atoms": 0.25, "formation_energy_eV_per_atom": -0.26, "structure_is_from": "Alexandria"}], "energy_above_that_mixture_meV_per_atom": 56}, "structure": {"cell": {"a": 5.682, "b": 12.494, "c": 13.954}, "sites": [["Rb", "4c", 0, 0.2015, 0.25], ["Rb", "8f", 0, 0.0537, 0.6152], ["Rb", "8f", 0, 0.3398, 0.527], ["Au", "4c", 0, 0.4898, 0.25], ["O", "8f", 0, 0.1455, 0.0585]], "relaxed_in": "r²SCAN+rVV10", "before_relaxation": {"source": "a calculated one from the Alexandria database", "space_group": "Cmcm", "cell": {"a": 5.826, "b": 13.59, "c": 14.213}, "sites": [["Rb", "4c", 0, 0.1956, 0.25], ["Rb", "8f", 0, 0.0445, 0.6116], ["Rb", "8f", 0, 0.3285, 0.5276], ["Au", "4c", 0, 0.4637, 0.25], ["O", "8f", 0, 0.1443, 0.0561]]}}, "notes_on_the_results": {"notes": ["DFT reaches this structure both by itself and after a learned potential has taken the relaxation's first steps. No distortion of lower symmetry was looked for, except any that an order of spins or orbitals brings, so the crystal may be unstable against one.", "The RbAu in the mixture lies 20 meV per atom below a measured form, which is in space group Pm-3m (COD 1517938).", "No moments survive from a start with parallel spins.", "The band gap is direct, at the zone-boundary point k = (0, 1, 0). Here k is in the reciprocal axes of the conventional cell.", "In our tests on compounds of Rh, Ir, Pd, Pt or Au with oxygen or a halogen, so narrow a gap in r²SCAN+rVV10 was typically 45 to 65% narrower than HSE06's, which may itself be too wide."], "on_the_method": {"known_error": "On compounds with a large volume per atom in our tests, it missed measured formation enthalpies by 0.06 eV per atom and volumes by 1.7% on average. Its competing phases and elements may have used any of our builds. Put on one zero, their energies agreed within 0.13 meV per atom in nine of ten, but about one magnetic run in fifty ended in another state."}}, "run_times": {"relaxation_and_ground_state": ["The learned potential PET-MAD, first guess at the structure, which DFT may not use (16 atoms): 17 s on 4 vCPUs (Intel Xeon).", "Our DFT code, r²SCAN+rVV10 single point, 3 runs (16 atoms): from 19 s (24 k-points) to 51 s (16 k-points, spin-polarised) on 4 vCPUs (Intel Xeon), summing to 1.8 min.", "Our DFT code, r²SCAN+rVV10 single point, 3 runs (16 atoms): from 10 s (80 k-points) to 16 s (96 k-points) on 16 vCPUs (Intel Xeon), summing to 38 s.", "Our DFT code, r²SCAN+rVV10 relaxation, 3 runs (16 atoms): from 11 s (24 k-points, 2 steps) to 18 s (40 k-points, 6 steps) on 16 vCPUs (Intel Xeon), summing to 42 s.", "Our DFT code, r²SCAN+rVV10 single point with band energies (16 atoms, 48 k-points, bands at 59 k-points): 24 s on 16 vCPUs (Intel Xeon).", "Our DFT code, r²SCAN+rVV10 single point with band energies (16 atoms, 48 k-points, bands at 4 k-points): 21 s on 4 vCPUs (Intel Xeon).", "Our DFT code, r²SCAN+rVV10+SOC single point with band energies (16 atoms, 24 k-points, bands at 9 k-points): 35 s on 16 vCPUs (Intel Xeon).", "Together these used 47 vCPU-minutes."]}}